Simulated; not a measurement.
{"formula": "Sc2At2Cl", "space_group": "C2/m", "property": "electric field gradients and quadrupole couplings", "method": {"name": "r²SCAN+rVV10", "program": "dft", "known_error": "In our tests on 74 crystals, 83 quadrupole couplings of various elements lay typically 10% from the measured ones, and within 25% four times in five, though small ones can be far off."}, "notes": ["The gradients are for atoms at rest. Vzz is the tensor's principal value of largest size. A coupling is the size of eQVzz/h, for the isotope's tabulated quadrupole moment Q (Stone, IAEA, INDC(NDS)-0833, 2021). A site's number counts its element's sites in the structure's order.", "Spin–orbit coupling is left out, which can move the gradients at and beside At. In our tests it moved some heavy elements' by next to nothing, and Bi's in Bi₂Se₃ by over half.", "We haven't compared a gradient at At1 and At2 with measurement, so the known error doesn't cover it.", "The remaining notes are on the crystal's structure and ground state.", "Nearly all the compounds of At from which the hull is built are copies of like elements' compounds, so a missing competing phase is likelier than usual.", "Spin–orbit coupling, left out unless a result names it, is strong in At. In our r²SCAN tests it raised four astatides' formation energies by 0.2 eV per At atom, lowered KAtF₄'s by as much, and narrowed the astatides' gaps by up to 0.9 eV."], "caution": "Some of these results are doubtful; see the notes after them.", "structure": {"cell": {"a": 17.471, "b": 3.838, "c": 10.91, "beta": 116.17}, "sites": [["Sc", "4i", 0.0534, 0, 0.2331], ["Sc", "4i", 0.41, 0, -0.0153], ["At", "4i", 0.129, 0, 0.8264], ["At", "4i", 0.3834, 0, 0.5383], ["Cl", "4i", 0.1804, 0, 0.1868]], "relaxed_in": "r²SCAN+rVV10", "starting_structure": "a guess, made by putting other elements into another crystal's structure, with its cell estimated from like compounds, by learned potentials and a fit to DFT's volumes"}, "values": {"sites": {"Sc1": {"Vzz_1e21_V_per_m2": 2.66, "asymmetry": 0.25, "isotope": "45Sc", "quadrupole_coupling_size_MHz": 14.1, "highest_NQR_line_MHz": 3.01}, "Sc2": {"Vzz_1e21_V_per_m2": -0.75, "asymmetry": 0.55, "isotope": "45Sc", "quadrupole_coupling_size_MHz": 4.0, "highest_NQR_line_MHz": 0.83}, "At1": {"Vzz_1e21_V_per_m2": 37.1, "asymmetry": 0.14}, "At2": {"Vzz_1e21_V_per_m2": -21.4, "asymmetry": 0.83}, "Cl": {"Vzz_1e21_V_per_m2": -2.69, "asymmetry": 0.44, "Vzz_axis": "at 62° to its shortest bond (to Sc)", "isotope": "35Cl", "quadrupole_coupling_size_MHz": 5.31, "highest_NQR_line_MHz": 2.74}}}, "ground_state": {"method": "r²SCAN+rVV10", "program": "dft", "energy_above_hull_meV_per_atom": 9, "magnetic_order": "none"}, "notes_on_the_results": {"notes": ["By Löwdin's projections, Cl's p orbital along the axis of Vzz holds 1.84 electrons, and the two across it 1.81 each on average. These counts move charge from anions to cations, so they compare only between sites with like neighbours, and to about 0.03 electron. In our tests an imbalance of under 0.2 electron followed the gradient poorly.", "Where the asymmetry is near 1, Vzz's sign and axis say little.", "The remaining notes are on the crystal's structure and ground state.", "The crystal's relaxation moved far from the starting structure.", "One compound that might be among its lowest competing phases, Sc₁₂At₂₅ (structure by analogy, space group P-1, with 74 atoms in its primitive cell), went uncalculated, so the energy above the hull may be too low.", "At its size, the gap in r²SCAN+rVV10 is typically 20 to 40% too narrow, by our tests, and can be under half the real one."]}, "run_times": {"this_property": ["r²SCAN+rVV10 single point with electric field gradients (10 atoms, 120 k-points): 8 s on 16 vCPUs (AMD EPYC).", "r²SCAN+rVV10 single point (10 atoms, 120 k-points): 9 s on 16 vCPUs (AMD EPYC).", "Together these used 4.5 vCPU-minutes."]}}